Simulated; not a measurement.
{"formula": "LiSiS2", "space_group": "P2/m", "property": "orbital make-up of the electronic states", "method": {"name": "r²SCAN, with Löwdin's projections of the states", "program": "our DFT code", "known_error": "In our tests on 61 crystals, our DFT code and VASP agreed within 0.05 eV on a centre and 1 point on a share nine times in ten, but another choice of orbitals often changes a share by 10 to 60% of itself, and typically moves a centre by 0.1 eV, or by 0.3 for an early metal's d and 0.7 for a metal's p."}, "notes": ["Our DFT code projects the states on free atoms' orbitals, made orthogonal by Löwdin's method, and our own script averages over energy, so counts and shares are approximate.", "A shell's centre is the mean energy of the middle 80% of its filled states, over all its element's atoms, and its marks are the means around their 10% and 90% points. Its count includes its share of the bonds, so a formally empty shell has one too.", "Energies are from the valence-band top, and states are counted down to −17 eV. A shell may have gaps between its marks, so its centre is a mean and needn't be a level. Weight in a distant band can pull a mark far out, and the centre too.", "The shares of the highest filled and the lowest empty state are means over any states that are degenerate with them. Those within 0.3 eV can differ, since a flatter band nearby can outweigh that state.", "The remaining notes are on the crystal's structure and ground state.", "The gap in r²SCAN is typically 20 to 30% too narrow, by our tests."], "caution": "Some of these results are doubtful; see the notes after them.", "values": {"filled_shells": {"Si 3p": {"electrons_per_atom": 2.3, "centre_eV": null, "lower_mark_eV": null, "upper_mark_eV": -2.0}, "S 3p": {"electrons_per_atom": 4.8, "centre_eV": -2.71, "lower_mark_eV": -5.8, "upper_mark_eV": -0.7}}, "shares_within_0.3_eV_of_the_valence_band_top_percent": {"S 3p": 90, "Si 3p": 5, "the rest": 5}, "shares_within_0.3_eV_of_the_conduction_band_bottom_percent": {"Si 3p": 40, "S 3p": 16, "the rest": 44}, "shares_of_the_highest_filled_state_percent": {"S 3p": 96, "Si 3p": 2, "the rest": 2}, "shares_of_the_lowest_empty_state_percent": {"Si 3p": 37, "S 3p": 16, "the rest": 47}}, "structure": {"cell": {"a": 6.269, "b": 3.453, "c": 6.95, "beta": 94.5}, "sites": [["Li", "1a", 0, 0, 0], ["Li", "1c", 0, 0, 0.5], ["Si", "2n", 0.4646, 0.5, 0.3339], ["S", "2m", 0.3558, 0, 0.7652], ["S", "2n", 0.14, 0.5, 0.2539]], "relaxed_in": "r²SCAN", "starting_structure": "a calculated one from the Alexandria database"}, "ground_state": {"method": "r²SCAN", "program": "our DFT code", "energy_above_hull_meV_per_atom": 32, "magnetic_order": "none"}, "notes_on_the_results": {"notes": ["Part of Si 3p lies far down, among the s bands, which pull its lower mark down to −13.2 eV, and can pull its centre too, which comes out at −5.91 eV, so neither is given as a value.", "The rest of the states lies in shells that aren't named, such as most elements' outer s, or in no orbital, as between the atoms. At the conduction-band bottom it is so large that the named shells are a poor description. Most metals' empty p shells aren't projected on, so their neighbours' counts and shares take in part of that weight."]}, "run_times": {"this_property": ["Our DFT code, r²SCAN single point with density of states (8 atoms, 112 k-points, 1,152-point k-mesh for the density of states): 8 s on 16 vCPUs (Intel Xeon)."]}}